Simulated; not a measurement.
{"formula": "LiPb2SbTe4", "space_group": "P2/m", "property": "spin–orbit splittings at the band edges", "method": {"name": "r²SCAN with spin–orbit coupling", "program": "dft", "known_error": "In our tests on 11 semiconductors with no atom heavier than tellurium, r²SCAN's split-off energies were typically 5% under the measured ones (in Carrier and Wei, arXiv:cond-mat/0403409), while its gaps are usually too narrow, and its spin splittings have had only one test against measurement (Sakano et al., arXiv:1205.3005)."}, "notes": ["The bands, and so the gap, were made self-consistent with spin–orbit coupling, with no atom moved.", "The remaining notes are on the crystal's structure and ground state.", "Without spin–orbit coupling, the gap in r²SCAN+rVV10 of a compound of Pb, Bi or Po can be far wider than the real one, as it is in PbTe and Bi₂Te₃."], "structure": {"cell": {"a": 7.647, "b": 4.448, "c": 7.692, "beta": 109}, "sites": [["Li", "1a", 0, 0, 0], ["Pb", "1f", 0, 0.5, 0.5], ["Pb", "1g", 0.5, 0, 0.5], ["Sb", "1e", 0.5, 0.5, 0], ["Te", "2m", 0.2506, 0, 0.7707], ["Te", "2n", 0.2414, 0.5, 0.2309]], "relaxed_in": "r²SCAN+rVV10", "starting_structure": "a calculated one from the Alexandria database"}, "values": {"r²SCAN_gap_without_the_coupling_eV": 0.07, "r²SCAN_gap_with_the_coupling_eV": 0.0}, "ground_state": {"method": "r²SCAN+rVV10", "program": "dft", "energy_above_hull_meV_per_atom": 34, "magnetic_order": "none"}, "notes_on_the_results": {"notes": ["With the coupling any gap is under 0.05 eV in this functional, so there are no band edges to tell of.", "The remaining notes are on the crystal's structure and ground state.", "Spin–orbit coupling takes the ground state's density of states at the Fermi level from 0.00 to 0.03 per eV per atom."]}, "run_times": {"this_property": ["r²SCAN single point (8 atoms, 36 k-points): 14 s on 4 vCPUs (Intel Xeon).", "r²SCAN single point (8 atoms, 378 k-points): 16 s on 16 vCPUs (Intel Xeon).", "r²SCAN single point with band energies, 2 runs (8 atoms, 200 k-points): 10 s (bands at 44 k-points) and 19 s (bands at 266 k-points) on 16 vCPUs (Intel Xeon).", "r²SCAN single point with band energies (8 atoms, 200 k-points, bands at 5 k-points): 26 s on 4 vCPUs (Intel Xeon).", "r²SCAN+SOC single point with band energies (8 atoms, 120 k-points, with a search for the band edges over many further k-points): 38 s on 16 vCPUs (Intel Xeon).", "Together these used 25 vCPU-minutes."]}}